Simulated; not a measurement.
{"formula": "NiTi4O4(PO4)4", "space_group": "P2_1/c", "property": "Bader charges", "method": {"name": "r²SCAN+U (U = 2.4 eV on Ni and 1.4 eV on Ti), with Bader's analysis of the density", "program": "our DFT code", "known_error": "In our tests on over 100 crystals, our DFT code's and VASP's mean charges of an element differed by 0.01 e in the median, and by about 0.3 e at most, in perchlorates, where our DFT code's match a calculation with all the electrons."}, "notes": ["Sites are numbered by element in the order of the structure's list, and are given only where an element's atoms differ by 0.05 e or more.", "A Bader charge is not an oxidation state: in a salt it's usually smaller, and in an alloy it also counts how the atoms share the space.", "Our own script averages the atoms' charges, and gives any maximum of the density on a bond between two like atoms of a non-metal or metalloid to those atoms.", "The remaining notes are on the crystal's structure and ground state.", "In our tests on oxides, the gap in r²SCAN with a U missed measured ones by 0.5 eV on average, and was about as often too wide as too narrow.", "r²SCAN+U can choose the wrong magnetic order, or give one to a crystal that really has none."], "caution": "The crystal's structure or ground state is in some doubt; see the notes after the results.", "structure": {"cell": {"a": 7.474, "b": 7.312, "c": 14.719, "beta": 120.1}, "sites": [["Ni", "2a", 0, 0, 0], ["Ti", "4e", 0.2633, 0.2411, 0.3772], ["Ti", "4e", 0.2856, 0.7179, 0.1325], ["P", "4e", 0.0005, 0.128, 0.6274], ["P", "4e", 0.4908, 0.1166, 0.1209], ["O", "4e", 0.007, 0.1633, 0.8944], ["O", "4e", 0.086, 0.246, 0.7257], ["O", "4e", 0.0927, 0.7457, 0.4698], ["O", "4e", 0.1667, 0.4999, 0.88], ["O", "4e", 0.1747, 0.016, 0.6268], ["O", "4e", 0.3153, -0.0061, 0.116], ["O", "4e", 0.3405, 0.4981, 0.3781], ["O", "4e", 0.394, 0.2525, 0.5281], ["O", "4e", 0.4145, 0.7346, 0.2793], ["O", "4e", 0.505, 0.6632, 0.1228]], "relaxed_in": "r²SCAN+U (U = 2.4 eV on Ni and 1.4 eV on Ti)", "starting_structure": "a calculated one from the Alexandria database"}, "values": {"mean_charges_e": {"Ni": 1.43, "Ti": 2.46, "P": 3.91, "O": -1.34}, "charges_of_unlike_sites_e": {"Ti1": 2.48, "Ti2": 2.43, "O1": -0.76, "O2": -1.46, "O3": -1.48, "O4": -1.45, "O5": -1.44, "O6": -1.48, "O7": -1.48, "O8": -1.44, "O9": -1.43, "O10": -1.03}, "mean_basin_volumes_Å3": {"Ni": 9.0, "Ti": 6.9, "P": 2.7, "O": 15.0}}, "ground_state": {"method": "r²SCAN+U", "program": "our DFT code", "energy_above_hull_meV_per_atom": 68, "magnetic_order": "ferromagnetic", "kind_of_order_is_decided_in_this_method": false}, "notes_on_the_results": {"notes": ["The remaining notes are on the crystal's structure and ground state.", "The magnetic order is undecided, since the lowest states are too close to rank with confidence. The spins lie 7.3 Å or more apart and hardly couple, so they would be paramagnetic at all but the lowest temperatures."]}, "run_times": {"this_property": ["Our DFT code, r²SCAN+U single point with Bader charges (58 atoms, 60 k-points, spin-polarised): 3.7 min on 16 vCPUs (Intel Xeon)."]}}